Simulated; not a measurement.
{"material": "amorphous P₀.₆Ho₀.₄O₂.₁ on GaN", "family": "amorphous insulators on GaN and silicon carbide", "design": {"channel": "GaN", "host": "P", "guest": "Ho", "share": 0.4, "nitrogen": 0}, "what": "one periodic stack of amorphous P₀.₆Ho₀.₄O₂.₁ and GaN(0001), with two interfaces", "formula": "Ga120Ho14H18N120O85P22", "method": "Quenched from the melt with the learned potential PET-MAD, and partly relaxed in r²SCAN (our DFT code) with the channel's inner planes held. The barriers use this stack's line-up, HSE06 edges for the channel, and dielectric-dependent PBE0 edges for the vibrating glass. The channel is two mirrored halves, whose backs are capped with hydrogen and face each other across a gap.", "check_against_measurements": {"summary": "Barriers for holes were compared with 18 photoemission values from three groups, mostly of simple oxides on GaN. A change of insulator within one group's values was 0.63 eV off, against 1.03 eV for predicting no change, but among the metal oxides alone it was hardly better than predicting no change. Barriers for electrons failed the same check (1.6 eV off, no better than no change), and oxynitrides, the interface's own dipole and the other properties are unchecked.", "properties": {"barrier for holes": {"bar": "missed, with an error in a change of 0.63 eV, where 0.5 was allowed and predicting no change gives 1.03", "least_change_taken_as_resolved": "0.65 eV"}}, "failed": {"barrier for electrons": "an error in a change of 1.63 eV, against a bar of 0.50 and 1.60 for predicting no change"}}, "known_limit": "Against 12 measured cases on GaN and SiC, ten of this method's conduction edges were within about 0.8 eV, as often high as low. MgO's was about 3 eV too low, and that of an oxide of Al and Ti 1.5 eV too high. So a change in the barrier for electrons between insulators was no better than predicting none. Where our DFT code holds a lanthanide's 4f shell in the core, it uses pslibrary's PAW files with an added f projector. That projector was set by agreement with VASP, so a repeat in VASP isn't wholly independent.", "caveats": ["The learned potential treated Ho as Y. DFT has Ho with its 4f shell in the core, so the edges leave out any 4f levels.", "By our own rule, a cell is partly crystallised if its cations' strongest Bragg peak is over half a perfect crystal's. Glassy ones have 0.15 to 0.4 of it, and some lie between.", "The hybrid's gaps of these glasses can miss those of real films by about 2 eV either way. Silica's is 9.9 eV against a measured 8.9 (Afanas'ev and Stesmans, 2000), and MgO's barriers on GaN are 2.3 eV for holes and 0.1 for electrons, against a measured 1.2 and 2.8 (Supardan and colleagues, 2019)."], "quench_ps": 13.8, "partly_crystallised": false, "strongest_bragg_peak_of_the_cations": 0.221, "barriers_ev": {"electrons": 4.813, "holes": 0.596}, "r2scan_gap_at_one_k_point_ev": 0.133, "largest_force_left_ev_angstrom": 0.095, "structure_from_learned_potential": {"lattice_angstrom": [[9.567, 5.524, 0.0], [-9.567, 5.524, 0.0], [0.0, 0.0, 48.916]], "sites_fractional": [["Ga", 0.9982, 0.5048, 0.5726], ["Ga", 0.165, 0.8339, 0.5665], ["Ga", 0.0064, 0.9962, 0.5724], ["Ga", 0.1638, 0.3232, 0.574], ["Ga", 0.3304, 0.6628, 0.5711], ["Ga", 0.3368, 0.1694, 0.5706], ["Ga", 0.4946, 0.4976, 0.5749], ["Ga", 0.6662, 0.8334, 0.5733], ["Ga", 0.5002, 0.0015, 0.577], ["Ga", 0.671, 0.3345, 0.5729], ["Ga", 0.8317, 0.6647, 0.5781], ["Ga", 0.8309, 0.1636, 0.5741], ["N", 0.1676, 0.6677, 0.5586], ["N", 0.335, 0.0003, 0.5604], ["N", 0.1678, 0.1648, 0.5582], ["N", 0.3267, 0.4936, 0.5605], ["N", 0.4977, 0.8328, 0.5612], ["N", 0.5027, 0.3373, 0.5602], ["N", 0.6632, 0.6642, 0.5624], ["N", 0.838, 0.9981, 0.5612], ["N", 0.6652, 0.1615, 0.5605], ["N", 0.8347, 0.5049, 0.5602], ["N", 0.9954, 0.8266, 0.5595], ["N", 0.9998, 0.3344, 0.5628], ["Ga", 0.1667, 0.6656, 0.5189], ["Ga", 0.3357, 0.0014, 0.5198], ["Ga", 0.1666, 0.1666, 0.5194], ["Ga", 0.3328, 0.4982, 0.5205], ["Ga", 0.5002, 0.8344, 0.5209], ["Ga", 0.5013, 0.335, 0.5204], ["Ga", 0.6666, 0.666, 0.5216], ["Ga", 0.834, 0.9998, 0.5207], ["Ga", 0.6663, 0.1657, 0.5209], ["Ga", 0.8333, 0.5015, 0.5207], ["Ga", 0.9971, 0.8318, 0.5197], ["Ga", 1.0, 0.3332, 0.5212], ["N", 0.0, 0.5, 0.5074], ["N", 0.1667, 0.8333, 0.5074], ["N", 0.0, 0.0, 0.5074], ["N", 0.1667, 0.3333, 0.5074], ["N", 0.3333, 0.6667, 0.5074], ["N", 0.3333, 0.1667, 0.5074], ["N", 0.5, 0.5, 0.5074], ["N", 0.6667, 0.8333, 0.5074], ["N", 0.5, 0.0, 0.5074], ["N", 0.6667, 0.3333, 0.5074], ["N", 0.8333, 0.6667, 0.5074], ["N", 0.8333, 0.1667, 0.5074], ["Ga", 0.0, 0.5, 0.4674], ["Ga", 0.1667, 0.8333, 0.4674], ["Ga", 0.0, 0.0, 0.4674], ["Ga", 0.1667, 0.3333, 0.4674], ["Ga", 0.3333, 0.6667, 0.4674], ["Ga", 0.3333, 0.1667, 0.4674], ["Ga", 0.5, 0.5, 0.4674], ["Ga", 0.6667, 0.8333, 0.4674], ["Ga", 0.5, 0.0, 0.4674], ["Ga", 0.6667, 0.3333, 0.4674], ["Ga", 0.8333, 0.6667, 0.4674], ["Ga", 0.8333, 0.1667, 0.4674], ["N", 0.1667, 0.6667, 0.4543], ["N", 0.3333, 1.0, 0.4543], ["N", 0.1667, 0.1667, 0.4543], ["N", 0.3333, 0.5, 0.4543], ["N", 0.5, 0.8333, 0.4543], ["N", 0.5, 0.3333, 0.4543], ["N", 0.6667, 0.6667, 0.4543], ["N", 0.8333, 1.0, 0.4543], ["N", 0.6667, 0.1667, 0.4543], ["N", 0.8333, 0.5, 0.4543], ["N", 0.0, 0.8333, 0.4543], ["N", 1.0, 0.3333, 0.4543], ["Ga", 0.1667, 0.6667, 0.4143], ["Ga", 0.3333, 1.0, 0.4143], ["Ga", 0.1667, 0.1667, 0.4143], ["Ga", 0.3333, 0.5, 0.4143], ["Ga", 0.5, 0.8333, 0.4143], ["Ga", 0.5, 0.3333, 0.4143], ["Ga", 0.6667, 0.6667, 0.4143], ["Ga", 0.8333, 1.0, 0.4143], ["Ga", 0.6667, 0.1667, 0.4143], ["Ga", 0.8333, 0.5, 0.4143], ["Ga", 0.0, 0.8333, 0.4143], ["Ga", 1.0, 0.3333, 0.4143], ["N", 0.0, 0.5, 0.4012], ["N", 0.1667, 0.8333, 0.4012], ["N", 0.0, 0.0, 0.4012], ["N", 0.1667, 0.3333, 0.4012], ["N", 0.3333, 0.6667, 0.4012], ["N", 0.3333, 0.1667, 0.4012], ["N", 0.5, 0.5, 0.4012], ["N", 0.6667, 0.8333, 0.4012], ["N", 0.5, 0.0, 0.4012], ["N", 0.6667, 0.3333, 0.4012], ["N", 0.8333, 0.6667, 0.4012], ["N", 0.8333, 0.1667, 0.4012], ["Ga", 0.0, 0.5, 0.3612], ["Ga", 0.1667, 0.8333, 0.3612], ["Ga", 0.0, 0.0, 0.3612], ["Ga", 0.1667, 0.3333, 0.3612], ["Ga", 0.3333, 0.6667, 0.3612], ["Ga", 0.3333, 0.1667, 0.3612], ["Ga", 0.5, 0.5, 0.3612], ["Ga", 0.6667, 0.8333, 0.3612], ["Ga", 0.5, 0.0, 0.3612], ["Ga", 0.6667, 0.3333, 0.3612], ["Ga", 0.8333, 0.6667, 0.3612], ["Ga", 0.8333, 0.1667, 0.3612], ["N", 0.1667, 0.6667, 0.3481], ["N", 0.3333, 1.0, 0.3481], ["N", 0.1667, 0.1667, 0.3481], ["N", 0.3333, 0.5, 0.3481], ["N", 0.5, 0.8333, 0.3481], ["N", 0.5, 0.3333, 0.3481], ["N", 0.6667, 0.6667, 0.3481], ["N", 0.8333, 1.0, 0.3481], ["N", 0.6667, 0.1667, 0.3481], ["N", 0.8333, 0.5, 0.3481], ["N", 0.0, 0.8333, 0.3481], ["N", 1.0, 0.3333, 0.3481], ["H", 0.3333, 1.0, 0.3273], ["H", 0.1667, 0.1667, 0.3273], ["H", 0.3333, 0.5, 0.3273], ["H", 0.5, 0.8333, 0.3273], ["H", 0.6667, 0.6667, 0.3273], ["H", 0.6667, 0.1667, 0.3273], ["H", 0.8333, 0.5, 0.3273], ["H", 0.0, 0.8333, 0.3273], ["H", 1.0, 0.3333, 0.3273], ["Ga", 0.9978, 0.4969, 0.0005], ["Ga", 0.1666, 0.835, 0.0073], ["Ga", 0.0019, 0.0045, 0.0024], ["Ga", 0.1606, 0.3335, 0.0004], ["Ga", 0.3344, 0.661, 0.9975], ["Ga", 0.3343, 0.1724, 0.0019], ["Ga", 0.502, 0.5068, 0.0006], ["Ga", 0.6743, 0.8361, 0.9989], ["Ga", 0.5008, 0.0058, 0.9979], ["Ga", 0.665, 0.3338, 0.001], ["Ga", 0.8339, 0.6714, 0.9998], ["Ga", 0.8352, 0.1701, 0.001], ["N", 0.1694, 0.6672, 0.0116], ["N", 0.3349, 0.0022, 0.0135], ["N", 0.1681, 0.1709, 0.0135], ["N", 0.3304, 0.4981, 0.0131], ["N", 0.501, 0.8352, 0.0093], ["N", 0.5012, 0.3401, 0.0139], ["N", 0.6697, 0.6706, 0.014], ["N", 0.8343, 0.004, 0.0141], ["N", 0.6649, 0.1658, 0.0131], ["N", 0.833, 0.5033, 0.012], ["N", 0.0008, 0.8344, 0.0148], ["N", 0.9986, 0.3352, 0.0153], ["Ga", 0.1673, 0.6645, 0.0533], ["Ga", 0.3357, 0.0019, 0.054], ["Ga", 0.1668, 0.1678, 0.0534], ["Ga", 0.3329, 0.4994, 0.0529], ["Ga", 0.5007, 0.8338, 0.0516], ["Ga", 0.5008, 0.3354, 0.0535], ["Ga", 0.6672, 0.6674, 0.0533], ["Ga", 0.8328, 0.0006, 0.0534], ["Ga", 0.6668, 0.1663, 0.053], ["Ga", 0.8332, 0.5006, 0.0527], ["Ga", 0.9983, 0.833, 0.0545], ["Ga", 0.9998, 0.3329, 0.054], ["N", 0.0, 0.5, 0.0662], ["N", 0.1667, 0.8333, 0.0662], ["N", 0.0, 0.0, 0.0662], ["N", 0.1667, 0.3333, 0.0662], ["N", 0.3333, 0.6667, 0.0662], ["N", 0.3333, 0.1667, 0.0662], ["N", 0.5, 0.5, 0.0662], ["N", 0.6667, 0.8333, 0.0662], ["N", 0.5, 0.0, 0.0662], ["N", 0.6667, 0.3333, 0.0662], ["N", 0.8333, 0.6667, 0.0662], ["N", 0.8333, 0.1667, 0.0662], ["Ga", 0.0, 0.5, 0.1062], ["Ga", 0.1667, 0.8333, 0.1062], ["Ga", 0.0, 0.0, 0.1062], ["Ga", 0.1667, 0.3333, 0.1062], ["Ga", 0.3333, 0.6667, 0.1062], ["Ga", 0.3333, 0.1667, 0.1062], ["Ga", 0.5, 0.5, 0.1062], ["Ga", 0.6667, 0.8333, 0.1062], ["Ga", 0.5, 0.0, 0.1062], ["Ga", 0.6667, 0.3333, 0.1062], ["Ga", 0.8333, 0.6667, 0.1062], ["Ga", 0.8333, 0.1667, 0.1062], ["N", 0.1667, 0.6667, 0.1193], ["N", 0.3333, 1.0, 0.1193], ["N", 0.1667, 0.1667, 0.1193], ["N", 0.3333, 0.5, 0.1193], ["N", 0.5, 0.8333, 0.1193], ["N", 0.5, 0.3333, 0.1193], ["N", 0.6667, 0.6667, 0.1193], ["N", 0.8333, 1.0, 0.1193], ["N", 0.6667, 0.1667, 0.1193], ["N", 0.8333, 0.5, 0.1193], ["N", 0.0, 0.8333, 0.1193], ["N", 1.0, 0.3333, 0.1193], ["Ga", 0.1667, 0.6667, 0.1593], ["Ga", 0.3333, 1.0, 0.1593], ["Ga", 0.1667, 0.1667, 0.1593], ["Ga", 0.3333, 0.5, 0.1593], ["Ga", 0.5, 0.8333, 0.1593], ["Ga", 0.5, 0.3333, 0.1593], ["Ga", 0.6667, 0.6667, 0.1593], ["Ga", 0.8333, 1.0, 0.1593], ["Ga", 0.6667, 0.1667, 0.1593], ["Ga", 0.8333, 0.5, 0.1593], ["Ga", 0.0, 0.8333, 0.1593], ["Ga", 1.0, 0.3333, 0.1593], ["N", 0.0, 0.5, 0.1724], ["N", 0.1667, 0.8333, 0.1724], ["N", 0.0, 0.0, 0.1724], ["N", 0.1667, 0.3333, 0.1724], ["N", 0.3333, 0.6667, 0.1724], ["N", 0.3333, 0.1667, 0.1724], ["N", 0.5, 0.5, 0.1724], ["N", 0.6667, 0.8333, 0.1724], ["N", 0.5, 0.0, 0.1724], ["N", 0.6667, 0.3333, 0.1724], ["N", 0.8333, 0.6667, 0.1724], ["N", 0.8333, 0.1667, 0.1724], ["Ga", 0.0, 0.5, 0.2124], ["Ga", 0.1667, 0.8333, 0.2124], ["Ga", 0.0, 0.0, 0.2124], ["Ga", 0.1667, 0.3333, 0.2124], ["Ga", 0.3333, 0.6667, 0.2124], ["Ga", 0.3333, 0.1667, 0.2124], ["Ga", 0.5, 0.5, 0.2124], ["Ga", 0.6667, 0.8333, 0.2124], ["Ga", 0.5, 0.0, 0.2124], ["Ga", 0.6667, 0.3333, 0.2124], ["Ga", 0.8333, 0.6667, 0.2124], ["Ga", 0.8333, 0.1667, 0.2124], ["N", 0.1667, 0.6667, 0.2255], ["N", 0.3333, 1.0, 0.2255], ["N", 0.1667, 0.1667, 0.2255], ["N", 0.3333, 0.5, 0.2255], ["N", 0.5, 0.8333, 0.2255], ["N", 0.5, 0.3333, 0.2255], ["N", 0.6667, 0.6667, 0.2255], ["N", 0.8333, 1.0, 0.2255], ["N", 0.6667, 0.1667, 0.2255], ["N", 0.8333, 0.5, 0.2255], ["N", 0.0, 0.8333, 0.2255], ["N", 1.0, 0.3333, 0.2255], ["H", 0.3333, 1.0, 0.2463], ["H", 0.1667, 0.1667, 0.2463], ["H", 0.3333, 0.5, 0.2463], ["H", 0.5, 0.8333, 0.2463], ["H", 0.6667, 0.6667, 0.2463], ["H", 0.6667, 0.1667, 0.2463], ["H", 0.8333, 0.5, 0.2463], ["H", 0.0, 0.8333, 0.2463], ["H", 1.0, 0.3333, 0.2463], ["P", 0.9297, 0.4382, 0.7353], ["P", 0.801, 0.4429, 0.6839], ["Ho", 0.0125, 0.4642, 0.8851], ["O", 0.6251, 0.3007, 0.9645], ["O", 0.118, 0.3239, 0.9637], ["Ho", 0.5378, 0.2359, 0.6374], ["O", 0.4354, 0.0753, 0.6705], ["O", 0.4792, 0.037, 0.9597], ["Ho", 0.4616, 0.8339, 0.6408], ["O", 0.8563, 0.2031, 0.9639], ["O", 0.9099, 0.5675, 0.6681], ["O", 0.0281, 0.9833, 0.8342], ["O", 0.2725, 0.9344, 0.8485], ["O", 0.4525, 0.2013, 0.7573], ["O", 0.8377, 0.8071, 0.7351], ["O", 0.9871, 0.3345, 0.9217], ["O", 0.829, 0.1341, 0.6115], ["O", 0.849, 0.7015, 0.6135], ["O", 0.8704, 0.9001, 0.6868], ["O", 0.2903, 0.7401, 0.7409], ["O", 0.3581, 0.1774, 0.965], ["P", 0.9012, 0.9352, 0.7169], ["O", 0.3674, 0.409, 0.8566], ["O", 0.7213, 0.484, 0.7031], ["O", 0.3402, 0.1922, 0.6093], ["O", 0.5006, 0.7124, 0.924], ["O", 0.6873, 0.3373, 0.6087], ["O", 0.7209, 0.3075, 0.6674], ["O", 0.6571, 0.0316, 0.8452], ["O", 0.6045, 0.0785, 0.7065], ["O", 0.0635, 0.0298, 0.723], ["P", 0.774, 0.9959, 0.6273], ["P", 0.3571, 0.7959, 0.7686], ["O", 0.9774, 0.6334, 0.8272], ["O", 0.997, 0.4678, 0.9637], ["O", 0.7306, 0.569, 0.8396], ["P", 0.8669, 0.858, 0.9525], ["P", 0.1872, 0.1431, 0.6199], ["O", 0.2111, 0.7199, 0.6477], ["Ho", 0.6268, 0.2149, 0.84], ["O", 0.8804, 0.3788, 0.7038], ["P", 0.161, 0.6075, 0.6263], ["O", 0.5211, 0.4247, 0.6525], ["O", 0.2979, 0.6505, 0.6095], ["O", 0.0467, 0.276, 0.6751], ["Ho", 0.1872, 0.725, 0.7012], ["O", 0.8372, 0.2512, 0.8633], ["Ho", 0.062, 0.1991, 0.7501], ["O", 0.3261, 0.6281, 0.9596], ["O", 0.1659, 0.2133, 0.8793], ["O", 0.4205, 0.9604, 0.8895], ["Ho", 0.1392, 0.8445, 0.8142], ["O", 0.3734, 0.2588, 0.7137], ["O", 0.425, 0.8529, 0.6846], ["Ho", 0.2266, 0.0641, 0.6907], ["Ho", 0.4256, 0.3439, 0.8951], ["Ho", 0.7569, 0.5786, 0.746], ["O", 0.3361, 0.9703, 0.7142], ["P", 0.1627, 0.4185, 0.6669], ["O", 0.3593, 0.4504, 0.9271], ["P", 0.4513, 0.5036, 0.6426], ["O", 0.172, 0.6501, 0.9028], ["O", 0.2798, 0.291, 0.7576], ["O", 0.1619, 0.245, 0.8275], ["O", 0.8475, 0.0312, 0.8765], ["O", 0.858, 0.0488, 0.724], ["Ho", 0.0013, 0.9628, 0.8842], ["P", 0.8058, 0.1038, 0.8558], ["P", 0.4088, 0.3059, 0.7431], ["O", 0.7711, 0.3951, 0.8159], ["O", 0.6943, 0.0062, 0.6528], ["P", 0.8275, 0.5512, 0.8167], ["O", 0.4373, 0.4934, 0.6111], ["O", 0.219, 0.0057, 0.8934], ["O", 0.1096, 0.4589, 0.6393], ["O", 0.878, 0.7375, 0.8758], ["O", 0.189, 0.1265, 0.6503], ["P", 0.4285, 0.5867, 0.9428], ["O", 0.4763, 0.002, 0.6138], ["O", 0.4409, 0.1736, 0.8672], ["O", 0.8851, 0.875, 0.9224], ["O", 0.0012, 0.981, 0.9657], ["O", 0.5336, 0.4493, 0.7475], ["O", 0.012, 0.3669, 0.7431], ["O", 0.1003, 0.8472, 0.6806], ["O", 0.2008, 0.5318, 0.6874], ["P", 0.336, 0.0161, 0.8748], ["O", 0.5223, 0.5762, 0.9654], ["P", 0.2098, 0.3258, 0.8569], ["O", 0.4336, 0.9719, 0.7657], ["P", 0.9904, 0.332, 0.9521], ["O", 0.1403, 0.4127, 0.859], ["O", 0.2526, 0.0248, 0.7863], ["P", 0.4051, 0.0818, 0.7794], ["O", 0.5018, 0.6516, 0.6517], ["O", 0.4679, 0.7668, 0.7771], ["O", 0.0054, 0.5961, 0.7306], ["O", 0.8548, 0.718, 0.9631], ["O", 0.4991, 0.1428, 0.804], ["Ho", 0.9187, 0.7797, 0.6536], ["P", 0.0262, 0.1039, 0.8196], ["O", 0.8021, 0.3992, 0.7522], ["P", 0.7702, 0.585, 0.8718], ["O", 0.2933, 0.4112, 0.6561], ["Ho", 0.3547, 0.7933, 0.918], ["O", 0.8274, 0.4869, 0.8776], ["O", 0.883, 0.9606, 0.6347], ["O", 0.0958, 0.9998, 0.6057], ["O", 0.8127, 0.616, 0.7904], ["O", 0.8994, 0.1213, 0.8286], ["O", 0.4872, 0.2105, 0.9219], ["O", 0.2428, 0.7644, 0.7903], ["O", 0.7374, 0.8638, 0.9632], ["O", 0.6517, 0.8724, 0.6106], ["Ho", 0.8084, 0.15, 0.6881], ["O", 0.0167, 0.0944, 0.7891], ["P", 0.4578, 0.999, 0.6952], ["P", 0.4889, 0.1825, 0.9516], ["O", 0.0402, 0.5843, 0.6082], ["O", 0.145, 0.2499, 0.6102], ["O", 0.6312, 0.5287, 0.8867]]}, "structure_after_r2scan": {"lattice_angstrom": [[9.567, 5.524, 0.0], [-9.567, 5.524, 0.0], [0.0, 0.0, 48.916]], "sites_fractional": [["Ga", 0.0, 0.5061, 0.573], ["Ga", 0.1656, 0.8343, 0.5676], ["Ga", 0.007, 0.9955, 0.5726], ["Ga", 0.1648, 0.3231, 0.5743], ["Ga", 0.3316, 0.6632, 0.5714], ["Ga", 0.3374, 0.1696, 0.571], ["Ga", 0.4953, 0.4981, 0.5751], ["Ga", 0.6678, 0.8344, 0.5743], ["Ga", 0.5009, 0.0016, 0.5772], ["Ga", 0.6714, 0.3341, 0.5732], ["Ga", 0.8326, 0.6653, 0.5778], ["Ga", 0.8323, 0.1641, 0.5744], ["N", 0.169, 0.6687, 0.5587], ["N", 0.3357, 0.0008, 0.5604], ["N", 0.1685, 0.1649, 0.5583], ["N", 0.3273, 0.4938, 0.5606], ["N", 0.4994, 0.8329, 0.5614], ["N", 0.503, 0.3376, 0.5602], ["N", 0.6632, 0.6649, 0.5624], ["N", 0.8389, 0.9985, 0.5613], ["N", 0.6667, 0.1615, 0.5605], ["N", 0.8361, 0.5045, 0.5604], ["N", 0.997, 0.8276, 0.5592], ["N", 0.0011, 0.3351, 0.5628], ["Ga", 0.1668, 0.666, 0.5193], ["Ga", 0.3355, 0.0012, 0.5201], ["Ga", 0.1667, 0.1667, 0.5196], ["Ga", 0.3327, 0.4982, 0.5207], ["Ga", 0.5006, 0.8345, 0.5213], ["Ga", 0.5013, 0.3352, 0.5206], ["Ga", 0.6664, 0.6662, 0.5219], ["Ga", 0.834, 0.9997, 0.521], ["Ga", 0.6663, 0.1656, 0.5211], ["Ga", 0.8335, 0.5015, 0.521], ["Ga", 0.9976, 0.8319, 0.5199], ["Ga", 0.0002, 0.3334, 0.5215], ["N", 0.0, 0.5, 0.5074], ["N", 0.1667, 0.8333, 0.5074], ["N", 0.0, 0.0, 0.5074], ["N", 0.1667, 0.3333, 0.5074], ["N", 0.3333, 0.6667, 0.5074], ["N", 0.3333, 0.1667, 0.5074], ["N", 0.5, 0.5, 0.5074], ["N", 0.6667, 0.8333, 0.5074], ["N", 0.5, 0.0, 0.5074], ["N", 0.6667, 0.3333, 0.5074], ["N", 0.8333, 0.6667, 0.5074], ["N", 0.8333, 0.1667, 0.5074], ["Ga", 0.0, 0.5, 0.4674], ["Ga", 0.1667, 0.8333, 0.4674], ["Ga", 0.0, 0.0, 0.4674], ["Ga", 0.1667, 0.3333, 0.4674], ["Ga", 0.3333, 0.6667, 0.4674], ["Ga", 0.3333, 0.1667, 0.4674], ["Ga", 0.5, 0.5, 0.4674], ["Ga", 0.6667, 0.8333, 0.4674], ["Ga", 0.5, 0.0, 0.4674], ["Ga", 0.6667, 0.3333, 0.4674], ["Ga", 0.8333, 0.6667, 0.4674], ["Ga", 0.8333, 0.1667, 0.4674], ["N", 0.1667, 0.6667, 0.4543], ["N", 0.3333, 1.0, 0.4543], ["N", 0.1667, 0.1667, 0.4543], ["N", 0.3333, 0.5, 0.4543], ["N", 0.5, 0.8333, 0.4543], ["N", 0.5, 0.3333, 0.4543], ["N", 0.6667, 0.6667, 0.4543], ["N", 0.8333, 1.0, 0.4543], ["N", 0.6667, 0.1667, 0.4543], ["N", 0.8333, 0.5, 0.4543], ["N", 0.0, 0.8333, 0.4543], ["N", 1.0, 0.3333, 0.4543], ["Ga", 0.1667, 0.6667, 0.4143], ["Ga", 0.3333, 1.0, 0.4143], ["Ga", 0.1667, 0.1667, 0.4143], ["Ga", 0.3333, 0.5, 0.4143], ["Ga", 0.5, 0.8333, 0.4143], ["Ga", 0.5, 0.3333, 0.4143], ["Ga", 0.6667, 0.6667, 0.4143], ["Ga", 0.8333, 1.0, 0.4143], ["Ga", 0.6667, 0.1667, 0.4143], ["Ga", 0.8333, 0.5, 0.4143], ["Ga", 0.0, 0.8333, 0.4143], ["Ga", 1.0, 0.3333, 0.4143], ["N", 0.0, 0.5, 0.4012], ["N", 0.1667, 0.8333, 0.4012], ["N", 0.0, 0.0, 0.4012], ["N", 0.1667, 0.3333, 0.4012], ["N", 0.3333, 0.6667, 0.4012], ["N", 0.3333, 0.1667, 0.4012], ["N", 0.5, 0.5, 0.4012], ["N", 0.6667, 0.8333, 0.4012], ["N", 0.5, 0.0, 0.4012], ["N", 0.6667, 0.3333, 0.4012], ["N", 0.8333, 0.6667, 0.4012], ["N", 0.8333, 0.1667, 0.4012], ["Ga", 0.0, 0.5, 0.3612], ["Ga", 0.1667, 0.8333, 0.3612], ["Ga", 0.0, 0.0, 0.3612], ["Ga", 0.1667, 0.3333, 0.3612], ["Ga", 0.3333, 0.6667, 0.3612], ["Ga", 0.3333, 0.1667, 0.3612], ["Ga", 0.5, 0.5, 0.3612], ["Ga", 0.6667, 0.8333, 0.3612], ["Ga", 0.5, 0.0, 0.3612], ["Ga", 0.6667, 0.3333, 0.3612], ["Ga", 0.8333, 0.6667, 0.3612], ["Ga", 0.8333, 0.1667, 0.3612], ["N", 0.1667, 0.6667, 0.3481], ["N", 0.3333, 1.0, 0.3481], ["N", 0.1667, 0.1667, 0.3481], ["N", 0.3333, 0.5, 0.3481], ["N", 0.5, 0.8333, 0.3481], ["N", 0.5, 0.3333, 0.3481], ["N", 0.6667, 0.6667, 0.3481], ["N", 0.8333, 1.0, 0.3481], ["N", 0.6667, 0.1667, 0.3481], ["N", 0.8333, 0.5, 0.3481], ["N", 0.0, 0.8333, 0.3481], ["N", 1.0, 0.3333, 0.3481], ["H", 0.3333, 1.0, 0.3273], ["H", 0.1667, 0.1667, 0.3273], ["H", 0.3333, 0.5, 0.3273], ["H", 0.5, 0.8333, 0.3273], ["H", 0.6667, 0.6667, 0.3273], ["H", 0.6667, 0.1667, 0.3273], ["H", 0.8333, 0.5, 0.3273], ["H", 0.0, 0.8333, 0.3273], ["H", 1.0, 0.3333, 0.3273], ["Ga", 0.9967, 0.4948, 0.9997], ["Ga", 0.1667, 0.8343, 0.0065], ["Ga", 0.0009, 0.0031, 0.0015], ["Ga", 0.1595, 0.3316, 0.0001], ["Ga", 0.3345, 0.659, 0.9962], ["Ga", 0.3343, 0.171, 0.0013], ["Ga", 0.5014, 0.5044, 0.0002], ["Ga", 0.6735, 0.8353, 0.9988], ["Ga", 0.5013, 0.0045, 0.9983], ["Ga", 0.6645, 0.3326, 0.0007], ["Ga", 0.8329, 0.6704, 0.9992], ["Ga", 0.8335, 0.1682, 0.0016], ["N", 0.1692, 0.6656, 0.0108], ["N", 0.3344, 0.0011, 0.0136], ["N", 0.1675, 0.1689, 0.0131], ["N", 0.33, 0.497, 0.0127], ["N", 0.5, 0.833, 0.0094], ["N", 0.5008, 0.3386, 0.0139], ["N", 0.6685, 0.669, 0.0137], ["N", 0.834, 0.0024, 0.0141], ["N", 0.6647, 0.1656, 0.0137], ["N", 0.8331, 0.5027, 0.0117], ["N", 0.0005, 0.8336, 0.0144], ["N", 0.9984, 0.3346, 0.0154], ["Ga", 0.1674, 0.6643, 0.0528], ["Ga", 0.3354, 0.0017, 0.0538], ["Ga", 0.1667, 0.1676, 0.0531], ["Ga", 0.3328, 0.4992, 0.0525], ["Ga", 0.5003, 0.8333, 0.0514], ["Ga", 0.5006, 0.3351, 0.0533], ["Ga", 0.6669, 0.6671, 0.053], ["Ga", 0.8328, 0.0003, 0.0533], ["Ga", 0.6666, 0.1664, 0.0531], ["Ga", 0.8331, 0.5006, 0.0524], ["Ga", 0.9982, 0.8331, 0.054], ["Ga", 0.9998, 0.333, 0.0539], ["N", 0.0, 0.5, 0.0662], ["N", 0.1667, 0.8333, 0.0662], ["N", 0.0, 0.0, 0.0662], ["N", 0.1667, 0.3333, 0.0662], ["N", 0.3333, 0.6667, 0.0662], ["N", 0.3333, 0.1667, 0.0662], ["N", 0.5, 0.5, 0.0662], ["N", 0.6667, 0.8333, 0.0662], ["N", 0.5, 0.0, 0.0662], ["N", 0.6667, 0.3333, 0.0662], ["N", 0.8333, 0.6667, 0.0662], ["N", 0.8333, 0.1667, 0.0662], ["Ga", 0.0, 0.5, 0.1062], ["Ga", 0.1667, 0.8333, 0.1062], ["Ga", 0.0, 0.0, 0.1062], ["Ga", 0.1667, 0.3333, 0.1062], ["Ga", 0.3333, 0.6667, 0.1062], ["Ga", 0.3333, 0.1667, 0.1062], ["Ga", 0.5, 0.5, 0.1062], ["Ga", 0.6667, 0.8333, 0.1062], ["Ga", 0.5, 0.0, 0.1062], ["Ga", 0.6667, 0.3333, 0.1062], ["Ga", 0.8333, 0.6667, 0.1062], ["Ga", 0.8333, 0.1667, 0.1062], ["N", 0.1667, 0.6667, 0.1193], ["N", 0.3333, 1.0, 0.1193], ["N", 0.1667, 0.1667, 0.1193], ["N", 0.3333, 0.5, 0.1193], ["N", 0.5, 0.8333, 0.1193], ["N", 0.5, 0.3333, 0.1193], ["N", 0.6667, 0.6667, 0.1193], ["N", 0.8333, 1.0, 0.1193], ["N", 0.6667, 0.1667, 0.1193], ["N", 0.8333, 0.5, 0.1193], ["N", 0.0, 0.8333, 0.1193], ["N", 1.0, 0.3333, 0.1193], ["Ga", 0.1667, 0.6667, 0.1593], ["Ga", 0.3333, 1.0, 0.1593], ["Ga", 0.1667, 0.1667, 0.1593], ["Ga", 0.3333, 0.5, 0.1593], ["Ga", 0.5, 0.8333, 0.1593], ["Ga", 0.5, 0.3333, 0.1593], ["Ga", 0.6667, 0.6667, 0.1593], ["Ga", 0.8333, 1.0, 0.1593], ["Ga", 0.6667, 0.1667, 0.1593], ["Ga", 0.8333, 0.5, 0.1593], ["Ga", 0.0, 0.8333, 0.1593], ["Ga", 1.0, 0.3333, 0.1593], ["N", 0.0, 0.5, 0.1724], ["N", 0.1667, 0.8333, 0.1724], ["N", 0.0, 0.0, 0.1724], ["N", 0.1667, 0.3333, 0.1724], ["N", 0.3333, 0.6667, 0.1724], ["N", 0.3333, 0.1667, 0.1724], ["N", 0.5, 0.5, 0.1724], ["N", 0.6667, 0.8333, 0.1724], ["N", 0.5, 0.0, 0.1724], ["N", 0.6667, 0.3333, 0.1724], ["N", 0.8333, 0.6667, 0.1724], ["N", 0.8333, 0.1667, 0.1724], ["Ga", 0.0, 0.5, 0.2124], ["Ga", 0.1667, 0.8333, 0.2124], ["Ga", 0.0, 0.0, 0.2124], ["Ga", 0.1667, 0.3333, 0.2124], ["Ga", 0.3333, 0.6667, 0.2124], ["Ga", 0.3333, 0.1667, 0.2124], ["Ga", 0.5, 0.5, 0.2124], ["Ga", 0.6667, 0.8333, 0.2124], ["Ga", 0.5, 0.0, 0.2124], ["Ga", 0.6667, 0.3333, 0.2124], ["Ga", 0.8333, 0.6667, 0.2124], ["Ga", 0.8333, 0.1667, 0.2124], ["N", 0.1667, 0.6667, 0.2255], ["N", 0.3333, 1.0, 0.2255], ["N", 0.1667, 0.1667, 0.2255], ["N", 0.3333, 0.5, 0.2255], ["N", 0.5, 0.8333, 0.2255], ["N", 0.5, 0.3333, 0.2255], ["N", 0.6667, 0.6667, 0.2255], ["N", 0.8333, 1.0, 0.2255], ["N", 0.6667, 0.1667, 0.2255], ["N", 0.8333, 0.5, 0.2255], ["N", 0.0, 0.8333, 0.2255], ["N", 1.0, 0.3333, 0.2255], ["H", 0.3333, 1.0, 0.2463], ["H", 0.1667, 0.1667, 0.2463], ["H", 0.3333, 0.5, 0.2463], ["H", 0.5, 0.8333, 0.2463], ["H", 0.6667, 0.6667, 0.2463], ["H", 0.6667, 0.1667, 0.2463], ["H", 0.8333, 0.5, 0.2463], ["H", 0.0, 0.8333, 0.2463], ["H", 1.0, 0.3333, 0.2463], ["P", 0.9259, 0.4394, 0.7341], ["P", 0.7898, 0.4469, 0.6831], ["Ho", 0.9797, 0.4204, 0.8838], ["O", 0.6262, 0.3032, 0.9643], ["O", 0.1098, 0.3131, 0.9638], ["Ho", 0.5332, 0.2408, 0.6379], ["O", 0.4313, 0.0856, 0.6709], ["O", 0.4862, 0.0386, 0.9612], ["Ho", 0.4668, 0.8392, 0.6415], ["O", 0.8477, 0.1954, 0.9646], ["O", 0.8931, 0.5692, 0.6663], ["O", 0.9929, 0.9554, 0.8319], ["O", 0.2362, 0.9219, 0.8512], ["O", 0.4344, 0.2178, 0.7596], ["O", 0.8165, 0.7964, 0.7356], ["O", 0.974, 0.3144, 0.922], ["O", 0.8333, 0.1377, 0.6116], ["O", 0.853, 0.7073, 0.6126], ["O", 0.8568, 0.8675, 0.6862], ["O", 0.3109, 0.7617, 0.7419], ["O", 0.3592, 0.1738, 0.9646], ["P", 0.8831, 0.9166, 0.7155], ["O", 0.3021, 0.3385, 0.861], ["O", 0.7091, 0.4855, 0.7024], ["O", 0.3404, 0.1928, 0.6094], ["O", 0.4916, 0.6811, 0.9209], ["O", 0.6822, 0.3342, 0.6087], ["O", 0.7126, 0.3106, 0.6667], ["O", 0.6156, 0.0157, 0.8415], ["O", 0.6054, 0.0951, 0.7065], ["O", 0.0442, 0.0133, 0.7222], ["P", 0.7798, 0.0014, 0.6282], ["P", 0.3654, 0.8188, 0.7703], ["O", 0.9443, 0.6454, 0.8209], ["O", 0.9924, 0.4599, 0.963], ["O", 0.6954, 0.5335, 0.839], ["P", 0.8595, 0.854, 0.9519], ["P", 0.1868, 0.1416, 0.6203], ["O", 0.2171, 0.7257, 0.6478], ["Ho", 0.6208, 0.2178, 0.8402], ["O", 0.8741, 0.3889, 0.7022], ["P", 0.1667, 0.6122, 0.6268], ["O", 0.5245, 0.4308, 0.6519], ["O", 0.3025, 0.6552, 0.6095], ["O", 0.0475, 0.2832, 0.6759], ["Ho", 0.204, 0.7339, 0.7032], ["O", 0.8072, 0.2081, 0.8645], ["Ho", 0.0306, 0.1757, 0.7495], ["O", 0.3272, 0.619, 0.9584], ["O", 0.0536, 0.1669, 0.8742], ["O", 0.3605, 0.9338, 0.8945], ["Ho", 0.1281, 0.8449, 0.8137], ["O", 0.3414, 0.2504, 0.7148], ["O", 0.433, 0.8685, 0.6843], ["Ho", 0.2163, 0.0573, 0.6914], ["Ho", 0.4001, 0.3083, 0.8963], ["Ho", 0.7171, 0.5678, 0.745], ["O", 0.337, 0.9783, 0.7144], ["P", 0.1668, 0.4237, 0.6676], ["O", 0.3449, 0.4233, 0.9286], ["P", 0.4498, 0.5056, 0.6425], ["O", 0.1467, 0.6058, 0.8998], ["O", 0.2461, 0.2867, 0.758], ["O", 0.119, 0.2173, 0.8246], ["O", 0.7746, 0.9597, 0.8715], ["O", 0.8401, 0.0327, 0.7196], ["Ho", 0.9577, 0.9352, 0.8806], ["P", 0.7586, 0.0606, 0.8534], ["P", 0.3771, 0.3067, 0.7436], ["O", 0.7731, 0.3881, 0.8147], ["O", 0.7009, 0.0147, 0.6535], ["P", 0.7951, 0.535, 0.8141], ["O", 0.4342, 0.4923, 0.6109], ["O", 0.2082, 0.047, 0.8914], ["O", 0.1142, 0.4639, 0.6397], ["O", 0.8425, 0.7023, 0.876], ["O", 0.1873, 0.1231, 0.6505], ["P", 0.4227, 0.5658, 0.9419], ["O", 0.4756, 0.0002, 0.6138], ["O", 0.4364, 0.1559, 0.8678], ["O", 0.8742, 0.8684, 0.9218], ["O", 0.9931, 0.979, 0.9648], ["O", 0.4964, 0.4552, 0.7451], ["O", 0.9727, 0.3339, 0.7408], ["O", 0.1043, 0.8422, 0.6809], ["O", 0.212, 0.5409, 0.6874], ["P", 0.309, 0.0112, 0.8762], ["O", 0.5204, 0.5617, 0.9643], ["P", 0.1495, 0.2858, 0.8553], ["O", 0.4266, 0.9933, 0.7669], ["P", 0.9821, 0.3208, 0.9523], ["O", 0.1133, 0.4004, 0.8541], ["O", 0.2349, 0.03, 0.7872], ["P", 0.3898, 0.0955, 0.7812], ["O", 0.4981, 0.6539, 0.6509], ["O", 0.4819, 0.8039, 0.7806], ["O", 0.0342, 0.5906, 0.7304], ["O", 0.8515, 0.7162, 0.9627], ["O", 0.4797, 0.1574, 0.8063], ["Ho", 0.9276, 0.7804, 0.6533], ["P", 0.9855, 0.0732, 0.8173], ["O", 0.8029, 0.4225, 0.7501], ["P", 0.7399, 0.55, 0.8708], ["O", 0.2936, 0.4108, 0.6561], ["Ho", 0.3349, 0.7468, 0.9111], ["O", 0.802, 0.4535, 0.8745], ["O", 0.8891, 0.9666, 0.6354], ["O", 0.0982, 0.9988, 0.6055], ["O", 0.7424, 0.5735, 0.789], ["O", 0.8562, 0.0847, 0.8266], ["O", 0.4896, 0.1993, 0.9221], ["O", 0.2417, 0.777, 0.7903], ["O", 0.7288, 0.8575, 0.9628], ["O", 0.6564, 0.8776, 0.6114], ["Ho", 0.8073, 0.1634, 0.6888], ["O", 0.976, 0.0618, 0.7868], ["P", 0.4592, 0.012, 0.6953], ["P", 0.4918, 0.1788, 0.952], ["O", 0.046, 0.5882, 0.6083], ["O", 0.144, 0.2475, 0.6102], ["O", 0.6008, 0.4858, 0.886]]}, "definitions": "The barrier for holes is the channel's valence edge less the insulator's, and that for electrons is the insulator's conduction edge less the channel's. By our own rule, the glass's valence edge passes over one filled level for every 20 anions, which in oxides usually puts it 0.2 to 0.7 eV under the highest, and with nitrogen can put it further. Its conduction edge passes over up to as many empty levels that are spread over fewer than ten atoms.", "run_times": ["r²SCAN and HSE06 on the channel's crystal in our DFT code (4 atoms): 11 s on 16 vCPUs (Intel Xeon).", "melt, quench and vibrations of the glass with PET-MAD, 6 runs (105 atoms): 837 to 3,979 s each on 4 vCPUs (AMD EPYC, Intel Xeon).", "r²SCAN relaxation of the glass in our DFT code, 6 runs (105 atoms): 219 to 714 s each on 16 vCPUs (Intel Xeon).", "levels of the glass in our DFT code, once with HSE06 and twice with dielectric-dependent PBE0, 6 runs (105 atoms): 305 to 453 s each on 16 vCPUs (Intel Xeon).", "melt and quench of the insulator on the channel with PET-MAD, 10 runs (289 atoms): 990 to 1,743 s each on 16 vCPUs (AMD EPYC, Intel Xeon).", "r²SCAN relaxation of the stack in our DFT code, 10 runs (379 atoms): 553 to 1,644 s each on 16 vCPUs (Intel Xeon)."]}